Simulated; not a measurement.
{"formula": "SrRh2Ge2", "space_group": "I4/mmm", "property": "surface energy and work function", "of": {"face": "(1 0 1)", "termination": "Ge, with Rh at 0.46 Å beneath it as cut"}, "method": {"name": "r²SCAN on a slab", "program": "dft", "known_error": "In our r²SCAN tests, work functions were 0.2 eV too low on average and up to 0.7 (37 faces of 16 crystals), and five elements' mean surface energies within 21% of measurement; compounds' are untested."}, "notes": ["The surface stress is rough: in our test on one face of a metal, it went from 0.8 to 1.9 N/m with the mesh and the thickness.", "The cut breaks 16.4 Sr–Ge (3.30 Å), 8.2 Rh–Ge (2.45 Å), 8.2 Rh–Rh (2.96 Å) and 8.2 Sr–Rh (3.43 Å) bonds per nm², for the two new faces together.", "The slab is bare and stoichiometric. A learned potential (PET-OMat) chose its cut and starting positions, from which r²SCAN relaxed it. A reconstruction may have been missed, and no other thickness was tried."], "values": {"surface_energy_J_per_m2": 1.41, "work_function_eV": 4.41, "tensile_surface_stress_averaged_over_directions_N_per_m": 0.3, "outer_atoms_move_out_from_slab_middle_A": {"Ge": 0.04}}, "structure": {"cell": {"a": 4.19, "c": 10.864}, "sites": [["Sr", "2a", 0, 0, 0], ["Rh", "4d", 0, 0.5, 0.25], ["Ge", "4e", 0, 0, 0.3664]], "relaxed_in": "r²SCAN", "starting_structure": "a calculated one from the Materials Project", "slab": {"atoms": 20, "thickness_A": 15.6, "surface_cell": {"a": 4.19, "b": 6.19, "gamma": 109.8}}}, "ground_state": {"method": "r²SCAN", "program": "dft", "energy_above_hull_meV_per_atom": 0, "magnetic_order": "none"}, "notes_on_the_results": {"notes": ["Another cut of this face gives 1.4 J/m²."]}, "run_times": {"this_property": ["The learned potential PET-OMat, first guess at the structure, which DFT may not use (5 atoms): 10 s on 4 vCPUs (AMD EPYC).", "The learned potential PET-OMat, screening and relaxations of candidate slabs, 3 runs (at most 112 atoms): from 32 s (1 face) to 1.8 min (12 faces) on 16 vCPUs (AMD EPYC), summing to 3.0 min.", "r²SCAN relaxation in a fixed cell, 4 runs (cell with vacuum): from 28 s (20 atoms, 81 k-points, 6 steps) to 73 s (30 atoms, 45 k-points, 5 steps) on 16 vCPUs (AMD EPYC), summing to 3.5 min.", "r²SCAN single point, 6 runs: from 24 s (10 atoms, 1,200 k-points) to 72 s (40 atoms, 63 k-points, cell with vacuum) on 16 vCPUs (AMD EPYC), summing to 4.7 min.", "r²SCAN single point, 2 runs (5 atoms): 48 s (2,873 k-points) and 69 s (2,184 k-points) on 4 vCPUs (AMD EPYC).", "Together these used 3.1 vCPU-hours.", "These runs were for 4 cuts of its faces together."]}}